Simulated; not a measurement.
{"step": "the O vacancy + H₂ → 2 H on its cations", "site": "a vacancy of O", "place": "0.4 Å into the amorphous Al₂O₃ from interface 2, amorphous InGaZnO₄ over amorphous Al₂O₃", "stack": "amorphous Al₂O₃ on amorphous InGaZnO₄", "series": ["the reactions of one O vacancy (at O214, a vacancy of O) in a stack of amorphous Al₂O₃ on amorphous InGaZnO₄, by the reagent", "the step the O vacancy + H₂ → 2 H on its cations, at the O vacancy of amorphous Al₂O₃ in a stack of amorphous Al₂O₃ on amorphous InGaZnO₄, by its depth at interface 2, amorphous InGaZnO₄ over amorphous Al₂O₃", "the O vacancy + H₂ → 2 H on its cations, at the vacancy that O214 leaves in a stack of amorphous Al₂O₃ on amorphous InGa₃Zn₂O₈, and in stacks made from the same glass, by the channel's share of In among In and Ga"], "model": "The clean cell has 270 atoms and is 11.0 × 11.0 Å in the plane. It repeats 14 Å of amorphous InGaZnO₄ and 11 Å of amorphous Al₂O₃, with no vacuum. The periodic stack has 14 Å of amorphous InGaZnO₄ and 11 Å of amorphous Al₂O₃, with two abrupt interfaces and no hydrogen. Both glasses were melted and quenched together, with walls to keep their cations from mixing, on the learned potential NEP89, and then annealed on the learned potential PET-MAD, while a restraint kept the layers from polarising along the normal. This one was chosen from 8 that r²SCAN relaxed, by their energies, gaps, built-in fields and odd coordinations. r²SCAN aged it by keeping whichever of 630 local disturbances lowered it, and relaxed its atoms and its period at a fixed area. The disorder of so small a cell leaves a built-in field of about 0.4 V/nm in the amorphous InGaZnO₄, in r²SCAN. It is one model of many possible local structures.", "method": "Plane-wave PAW DFT in our DFT code, with waves that fade out about a cutoff of 510 eV and end at 561, the one k-point (¼, ¼, ¼) and 0.01 eV of Gaussian smearing. A model of springs sketched routes for this step, with its possible partners and the sides from which they meet. A learned potential followed those, and proposed 2 routes. The meta-GGA r²SCAN took a single point at each one's top, and relaxed the ends of each, with all atoms free in a fixed lattice. It ran a climbing-image nudged elastic band of five inner images on 1 of them. The screened hybrid HSE06 then relaxed that route's ends and band again. The values in the double range-separated hybrid HISS are single points on HSE06's structures. The values in r²SCAN+rVV10 and the GGA RPBE are single points on r²SCAN's structures. The periodic images of each stage's fitted dipole are removed by this study's own model of layered dielectrics. Every functional's start, top and end were solved with a search for lower electronic states. This is one step at one site of one model, and another mechanism can be lower. The energies have no vibrations, tunnelling or temperature.", "known_errors": "Against 10 measured activation energies of H₂'s reaction with dangling bonds and of the H's loss, with zero-point terms, HSE06 was 0.35 eV off on average (16% of their size). That missed our marks, but beat predicting no change between like cases. The others' mean misses were: HISS 0.36 eV (17%), r²SCAN 0.39 eV (18%). At the Si and Ge of a channel, its barriers counted from H₂ in the gas were on average 0.33 eV too low (21%), and its energies to free an H atom 0.48 eV too high (18%). Some of the measured barriers count from H₂ dissolved in the oxide, which could move that first error by 0.1 eV (6%) either way. Those are all in Si, SiGe, SiC or SiO₂, and no other material's, passivant's or step's energy was checked. In 162 cases drawn at random, a wider search from another seed found a top over 0.1 eV lower in r²SCAN for 11, by up to 1.05 eV (65% of its barrier). In 124 cases, VASP's r²SCAN barrier on the same structures differed by 0.01 eV on average (0.9%). A site alone was relaxed once from the clean stack's structure, with no search for lower forms. ", "notes": ["In HSE06 and r²SCAN the start's H₂ is stretched, so it is bound to the site and not free.", "In HSE06 and r²SCAN the start lies under 0.03 eV below the top, and so is hardly a minimum."], "conventions": "The reaction energy is the end's less the start's. Each is this route's own local minimum, with the reactants or the products side by side, and their lowest form can lie well under it. Atoms keep their numbers in the clean stack, but for added ones and the site's own H, which follow those, and z runs across the layers. Each near atom is given in one periodic image, so a bond may cross the cell's edge. An IAO charge is an atom's charge in our DFT code's intrinsic atomic orbitals.", "bonds_in_HSE06": {"broken": ["O82–Al176", "H271–H272"], "formed": ["In28–O94", "In28–H272", "O82–Al149", "Al148–H271"]}, "barrier_eV": {"HSE06": 0.02, "HISS": 0.01, "RPBE": 0.05}, "reverse_barrier_eV": {"HSE06": 0.96, "HISS": 1.06, "RPBE": 1.09}, "reaction_energy_eV": {"HSE06": -0.94, "HISS": -1.05, "RPBE": -1.04}, "agreement_of_the_functionals": {"spread_of_the_barrier": "0.04 eV, where HSE06's barrier is 0.02 eV", "all_give_the_reaction_energy_one_sign": true}, "paths": {"HSE06": {"distance_along_it_angstrom": [0.0, 0.53, 1.12, 1.59, 2.21, 2.76, 3.25], "uncorrected_energy_eV": [0.0, 0.02, -0.37, -0.61, -0.75, -0.9, -0.94], "lengths_angstrom": {"In28–O94": [2.97, 3.0, 3.03, 3.05, 2.64, 2.3, 2.25], "In28–H272": [2.37, 2.08, 1.7, 1.68, 1.71, 1.76, 1.78], "O82–Al149": [2.59, 2.56, 2.54, 2.5, 2.37, 2.18, 2.12], "O82–Al176": [2.11, 2.13, 2.16, 2.2, 2.36, 2.55, 2.62], "Al148–H271": [2.42, 2.28, 2.01, 1.8, 1.73, 1.68, 1.67], "Al177–H271": [1.83, 1.75, 1.64, 1.67, 1.71, 1.74, 1.77], "H271–H272": [0.79, 0.86, 1.39, 1.72, 1.87, 1.98, 2.02]}}}, "rates": {"about": "Estimates as (kT/h) exp(−barrier/kT), with any zero-point term above, and with no entropy or tunnelling. They are for atoms that already lie as at that end, so the supply of a reactant isn't in them. A barrier under 0.15 eV has none, nor has a path with no top between its ends, or an end that is held or that lies over a dip. The isotope ratio is from the harmonic partition functions of the modes above. An error of 0.1 eV is a factor of 18 at 125 °C, and of 6 at 400 °C.", "reverse at 125 °C": {"log10_per_second": {"HSE06": 1.1, "HISS": -0.2, "RPBE": -0.5}, "spread_in_decades": 1.6, "rate_over_that_with_D_for_every_moving_H": 1.0}, "reverse at 400 °C": {"log10_per_second": {"HSE06": 6.2, "HISS": 5.4, "RPBE": 5.2}, "spread_in_decades": 1.0, "rate_over_that_with_D_for_every_moving_H": 1.0}}, "electrons_in_HSE06": {"gap of amorphous InGaZnO₄, eV": 2.62, "start": {"iao_charges": {"H271": 0.04, "H272": 0.04, "Al177": 1.37, "Al148": 1.28, "In28": 0.58, "In26": 1.16}, "localised orbitals over the valence edge of amorphous InGaZnO₄": [{"eV": 2.31, "spin": "both", "filling": 1.0, "largest_shares": {"In28": 0.33, "O76": 0.1, "H272": 0.09, "O114": 0.08}}]}, "top": {"iao_charges": {"H271": -0.08, "H272": 0.07, "Al177": 1.34, "Al148": 1.28, "In28": 0.64, "In26": 1.18}, "localised orbitals over the valence edge of amorphous InGaZnO₄": [{"eV": 2.23, "spin": "both", "filling": 1.0, "largest_shares": {"In28": 0.28, "H272": 0.13, "O76": 0.1, "O114": 0.08}}]}, "end": {"iao_charges": {"H271": -0.27, "H272": -0.22, "Al177": 1.23, "Al148": 1.18, "In28": 1.12, "In26": 1.21}, "localised orbitals over the valence edge of amorphous InGaZnO₄": [{"eV": 0.55, "spin": "both", "filling": 1.0, "largest_shares": {"H271": 0.2, "H272": 0.17, "O197": 0.12, "O93": 0.06}}]}}, "ends_in_HSE06": {"start": [{"atom": "H271", "bonds_angstrom": {"H272": 0.793, "Al177": 1.835}, "bond_angles_degrees": [88.8]}, {"atom": "H272", "bonds_angstrom": {"H271": 0.793}}, {"atom": "Al177", "bonds_angstrom": {"O222": 1.693, "O267": 1.725, "O194": 1.738, "H271": 1.835}, "bond_angles_degrees": [74.1, 103.2, 107.0, 108.3, 111.4, 144.8]}, {"atom": "Al148", "bonds_angstrom": {"O209": 1.734, "O94": 1.742, "O197": 1.778, "O80": 1.845}, "bond_angles_degrees": [90.4, 93.1, 95.2, 107.2, 133.1, 146.1]}, {"atom": "In28", "bonds_angstrom": {"O114": 2.105, "O77": 2.2, "O76": 2.431}, "bond_angles_degrees": [82.5, 102.9, 126.7]}, {"atom": "In26", "bonds_angstrom": {"O80": 2.113, "O198": 2.129, "O93": 2.156, "O69": 2.174, "O76": 2.27}}], "end": [{"atom": "H271", "bonds_angstrom": {"Al148": 1.673, "Al177": 1.767}, "bond_angles_degrees": [134.1]}, {"atom": "H272", "bonds_angstrom": {"In28": 1.78, "Al177": 1.833}, "bond_angles_degrees": [134.8]}, {"atom": "Al177", "bonds_angstrom": {"O222": 1.754, "H271": 1.767, "O194": 1.796, "O267": 1.81, "H272": 1.833}}, {"atom": "Al148", "bonds_angstrom": {"H271": 1.673, "O209": 1.795, "O197": 1.805, "O94": 1.914, "O80": 1.922}}, {"atom": "In28", "bonds_angstrom": {"H272": 1.78, "O114": 2.072, "O77": 2.102, "O76": 2.202, "O94": 2.247}}, {"atom": "In26", "bonds_angstrom": {"O80": 2.081, "O93": 2.112, "O69": 2.146, "O198": 2.151, "O76": 2.39}}]}, "near_atoms_in_HSE06_angstrom": {"start": {"H272": [0.13, -0.22, -0.22], "H271": [0.51, -0.74, -0.68], "Al177": [-0.78, -0.48, -1.96], "In28": [-0.75, 1.11, 1.54], "Al148": [2.49, 0.64, -0.52], "O94": [1.67, 2.05, 0.09], "O80": [2.4, -0.25, 1.1], "In26": [1.09, -1.82, 1.63], "O194": [-2.32, -0.78, -1.21], "O267": [-0.88, 1.18, -2.41], "O197": [1.84, 0.78, -2.17], "O93": [-0.88, -2.59, 1.22], "O222": [-0.06, -1.97, -2.32], "O114": [-2.59, 1.58, 0.64], "O76": [-0.3, -0.74, 3.06], "Al181": [-3.36, 0.29, -0.18], "Al152": [0.75, 2.31, -2.44], "Zn49": [2.3, 1.67, 1.96], "O69": [2.01, -2.77, -0.09], "Zn48": [-1.49, -2.31, 3.13], "O77": [-1.33, 2.74, 2.9], "O209": [4.17, 0.22, -0.66], "Al160": [-3.33, -2.21, -1.68], "Al162": [1.22, -2.21, -3.59], "Al158": [-2.34, 1.77, -3.27], "O207": [1.2, -0.52, -4.4], "O87": [2.24, -1.2, 3.83], "Ga15": [0.36, 3.31, 3.34], "O198": [1.98, -3.54, 2.51], "In32": [4.66, -0.4, 1.34], "O120": [3.36, 3.9, -0.39], "Al176": [2.2, -3.61, -6.9], "O82": [1.8, -3.67, -8.97], "Al149": [1.1, -3.94, -11.45]}, "top, those over 0.1 Å from the start": {"H272": [0.0, 0.0, 0.0], "H271": [0.44, -0.44, -0.59]}, "end, those over 0.1 Å from the start": {"H272": [-0.7, -0.27, 0.28], "H271": [0.97, -0.62, -0.81], "Al177": [-0.64, -0.47, -1.54], "In28": [-0.68, 1.12, 1.39], "Al148": [2.21, 0.45, -0.49], "O94": [1.21, 1.83, 0.4], "O80": [2.4, -0.26, 1.29], "In26": [1.11, -1.87, 1.53], "O194": [-2.4, -0.71, -1.27], "O267": [-0.82, 1.14, -2.34], "O197": [1.97, 1.08, -2.16], "O93": [-0.86, -2.6, 1.32], "O222": [-0.22, -2.01, -2.27], "O114": [-2.49, 1.63, 0.52], "O76": [-0.28, -0.46, 2.87], "Al152": [0.7, 2.34, -2.52], "Zn49": [2.43, 1.66, 2.02], "O69": [2.07, -2.91, -0.08], "Zn48": [-1.46, -2.15, 3.19], "O77": [-1.14, 2.59, 2.83], "O209": [3.96, 0.11, -0.62], "Al162": [1.12, -2.13, -3.52], "Al158": [-2.31, 1.67, -3.21], "O207": [1.17, -0.44, -4.34], "O87": [2.16, -1.26, 3.9], "O120": [3.16, 3.49, -0.42], "Al176": [2.23, -3.61, -6.71], "O82": [1.75, -3.65, -9.28], "Al149": [1.14, -3.92, -11.29]}}, "run_times": ["r²SCAN relaxation in our DFT code (270 atoms): 71 s on 16 vCPUs (AMD EPYC).", "r²SCAN single point with a search for lower states in our DFT code, 5 runs (269 to 271 atoms): 135 to 451 s each on 16 vCPUs (AMD EPYC, Intel Xeon).", "sketches of the reaction's routes from a model of springs: 5 s on 2 vCPUs (AMD EPYC).", "searches for saddles and their ends with a learned potential, and not DFT (271 atoms): 51 s on one shared H100.", "r²SCAN single point in our DFT code, 2 runs (271 atoms): 72 to 90 s each on 16 vCPUs (AMD EPYC).", "r²SCAN relaxation of a reaction's end in our DFT code, 5 runs (269 to 271 atoms): 138 to 214 s each on 16 vCPUs (AMD EPYC, Intel Xeon).", "r²SCAN elastic band in our DFT code (271 atoms): 1,122 s on 16 vCPUs (Intel Xeon).", "HSE06 relaxation in our DFT code (270 atoms): 19 s on one H200.", "HSE06 single point with a search for lower states in our DFT code, 5 runs (269 to 271 atoms): 35 to 48 s each on one H200.", "HSE06 relaxation of a reaction's end in our DFT code, 3 runs (269 to 271 atoms): 16 to 21 s each on one H200.", "HSE06 elastic band in our DFT code (271 atoms): 123 s on one H100.", "HISS single point with a search for lower states in our DFT code, 3 runs (271 atoms): 60 to 64 s each on one H200.", "HISS single point with a search for lower states in our DFT code, 2 runs (269 to 270 atoms): 63 to 67 s each on one H100.", "RPBE single point with a search for lower states in our DFT code, 5 runs (269 to 271 atoms): 80 to 188 s each on 16 vCPUs (AMD EPYC).", "r²SCAN+rVV10 single point with a search for lower states in our DFT code, 5 runs (269 to 271 atoms): 106 to 408 s each on 16 vCPUs (AMD EPYC, Intel Xeon).", "r²SCAN displacements of hydrogen in our DFT code, 3 runs (271 atoms): 311 to 425 s each on 16 vCPUs (AMD EPYC)."]}